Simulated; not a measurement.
{"title": "Selective deposition: binding and first reactions of WCl₅ [tungsten pentachloride] on bare Ru(0001)", "notation": "A star marks what is bound to the surface.", "series": [{"series": "Selective deposition: WCl₅ [tungsten pentachloride] on each surface", "what_changes": "the surface"}, {"series": "Selective deposition: each precursor on bare Ru(0001)", "what_changes": "the precursor"}], "method": {"slab": "The slab was cut from the bulk crystal, with 4 atomic layers. The lowest 2 are held at the bulk's places. For this record DFT relaxed all but the 32 held atoms of the slab's 64 (Ru₆₄), in a periodic cell of 10.79 by 10.79 Å at 120° (1.01 nm²) that is 25 Å high.", "dft": "Plane-wave PAW DFT, with a cutoff of 510 eV (around which the plane waves fade out), a 3×3 mesh of k-points shifted from Γ by 0.5 and 0.5 of a step, Gaussian smearing of 0.2 eV and a dipole correction. Each gas is one molecule in a box, at the same cutoff. Structures were converged on r²SCAN+rVV10's own forces, to 0.03 eV/Å unless a doubt says otherwise, by our optimiser, in which a learned potential only chooses the next point. Each energy is then a single point with a search for lower electronic states, magnetic ones included. The values in optB88-vdW, rev-vdW-DF2 and RPBE are such single points on r²SCAN+rVV10's structures, and not those methods' own minima or saddles. RPBE has no dispersion term, so can put a state that dispersion binds, as it does a large adsorbed molecule, far too high.", "search_for_poses": "Poses of the whole molecule were proposed by the learned potential PET-MAD-S 1.6.0 and another learned potential, from 208 starts and by brief heating. DFT relaxed 6 of the lowest. The bound state is the lowest that stayed whole, of those and of the reactions' own starts, and a lower one may exist.", "search_for_reactions": "The sorts of reaction were chosen by rule, from the molecule's groups and the face's sites. Each was searched with the potential PET-MAD (PET-MAD-S 1.6, learned from r²SCAN without spin), with D3(BJ) added, from many docked starts at a few sites of each kind and from the lowest poses, by climbing from half-made bonds and by driving them. DFT followed the likeliest paths of the likeliest sorts, going by their tops and by how firmly their products are held. A product is its own path's, and a lower one may lie at another site. A saddle has a negative curvature in DFT, and was followed down on both sides. No barrier was searched for between the gas, the bound state and a path's own start. A lower path, or another reaction altogether, may exist.", "warnings": "The optimiser's points go through the program's interface for dynamics, which can warn of a trajectory's energy whenever the search jumps to an unrelated structure. A real change of electronic state at a given structure shows against its single point, and is then listed as a doubt.", "states": "All of these are r²SCAN+rVV10's, unless a key names another method. An atom's number is its place in the cell, and a bonded neighbour is any atom within about 1.3 times the sum of the covalent radii, which at a saddle can be a mere contact. Energies count from the surface before the step, with any arriving gas far away. An imaginary wavenumber is from DFT's curvature along a direction that the optimiser's model gave, so its size is a lower limit. Atoms' moments are Hirshfeld's. Where a molecule has no bound empty level, its LUMO is a state of its box. A d band's centre is taken from 10 eV below the Fermi level to 5 eV above. The dipole is the whole cell's, and is positive where its positive end is on top. Lists of vibrations hold the other atoms still, and so can give a smaller imaginary one. Positions are those of the molecule and the atoms that hold it, with the vacuum along +z."}, "known_errors": ["This method's transition states missed our check against measurements: r²SCAN+rVV10 put 18 of 19, mostly of small molecules on silicon and metals, lower against the gas than experiments do, and was off by 0.38 eV on average (76% of their mean size, or 3.7 decades in a rate at 250 °C), and rev-vdW-DF2 by 0.30 eV (59%). A second check judged r²SCAN+rVV10's mean errors by pass marks that we fixed beforehand. Its measurements are mostly of small molecules, and its desorptions mostly of weakly bound ones, near 200 K. The 55 free-energy barriers to desorption from metals were 22% off, mostly too high, which passes, but is no better than guessing one value for all (rev-vdW-DF2 was 30% off, mostly too low, and misses). Without Au and Ag r²SCAN+rVV10's error is 32%, which would miss. The 31 on bare oxides and graphite were 18% off, which passes (rev-vdW-DF2 was 29% off, and misses). The 20 prefactors of desorption were 1.5 decades off, mostly too high, which only just passes, but is no better than guessing one value for all. The 16 free-energy barriers to a first reaction on metals were 26% off, mostly too low, which misses (rev-vdW-DF2 was 26% off, mostly too low, and misses). The 14 free-energy barriers to a layer's decomposition on metals were 51% off, mostly too high, which misses, and is no better than guessing one value for all (rev-vdW-DF2 was 50% off, and misses). The worst was four times too high, in a perfect layer that left its fragments no free site, and 3 more layers gave no value. The 10 chances that a precursor reacts at a collision were 4.2 decades off, too high in 8, which misses, and is no better than guessing one value for all (rev-vdW-DF2 was 4.0 decades off, too high in 8, and misses). About half of those references are our estimates from the dose that saturates a face, whereas the calculation is for its best site. The 12 chances that H₂ or CH₄ reacts at a collision with a metal were 1.6 decades off, too high in 12, which passes (rev-vdW-DF2 was 1.0 decades off, too high in 10, and passes). The 43 full layers' densities were 27% off, which misses. On metals the outcome was right for 42 of 43 molecules that react on heating, and 18 of 27 that leave whole, which misses. Another 5 of its slowest cases hadn't ended. No rate was checked for a precursor of Mo, Ru or Hf, on a native oxide, or for any precursor on a layer.", "In r²SCAN+rVV10, 39 bound states moved by 0.02 eV on average (1% of the binding), and by 0.2 eV at most. The tops of 34 fastest reactions moved by 0.11 eV (11% of the barrier): four were lower by 0.1 to 0.5 eV, and three were higher, the worst by 0.8 and 1.2 eV. Once a slower reaction's top fell by 0.5 eV, which made it the fastest. Both searches share their potentials and their rules for sites, so they can miss the same path.", "Outside the rates, energies are electronic ones, extrapolated to no smearing, with no zero-point, thermal or entropy terms and no spin–orbit coupling. They hold for this slab and coverage, and the slab's size wasn't varied for this case.", "The face is one ideal slab, without steps, defects or impurities other than any that its description names, and it carries one such molecule in each cell.", "These are calculated steps on ideal slabs, and no forecast of whether or where a film grows, even where the methods agree. A rule that we built on such steps called 22 of 50 published cases of selective deposition rightly (44%), where always saying “no selectivity” gets 25."], "binding": {"value": {"quantity": "adsorption energy, which is negative where it binds. With its sign turned it's the barrier to desorption, if none lies in the way of adsorption", "eV": {"r²SCAN+rVV10": -5.34, "optB88-vdW": -4.58, "rev-vdW-DF2": -4.73, "RPBE": -2.46}, "agreement": "The slab's 3 methods with dispersion agree on the sign, and span 0.76 eV, or 14% of r²SCAN+rVV10's value. RPBE, without dispersion, has the same sign as r²SCAN+rVV10."}, "relaxed_poses_above_the_lowest_in_r²SCAN+rVV10_eV": "0.00, 0.11, 0.11, 0.11, 0.14, 0.15. These are the relaxations' own energies, before any search for a lower magnetic state.", "held_by": "3 bonds between its W and the face's Ru and 6 bonds between its Cl and the face's Ru", "shortest_distances_Å": {"its W to the face's Ru": 2.47, "its Cl to the face's Ru": 2.4}, "its_most_stretched_bond": "W–Cl, by 14%", "states": {"the surface alone": {"bonded_neighbours_Å": {"Ru56": "9 Ru at 2.57 to 2.70", "Ru60": "9 Ru at 2.57 to 2.70"}, "bader_charges_e": {"Ru56": -0.06, "Ru60": -0.06}, "work_function_eV": 5.15, "d_band_centres_from_the_fermi_level_eV": {"Ru56": -1.65, "Ru60": -1.65}, "dipole_e_Å": 0.02}, "the free molecule": {"bonded_neighbours_Å": {"W65": "Cl70 2.23, Cl69 2.23, Cl67 2.24, Cl68 2.31, Cl66 2.31", "Cl69": "W65 2.23"}, "bader_charges_e": {"W65": 2.25, "Cl69": -0.42}, "moments_muB": {"molecule": 1.0, "W65": 0.74}, "homo_lumo_gap_eV": {"r²SCAN+rVV10": 0.53}}, "the bound molecule": {"bonded_neighbours_Å": {"Ru56": "W65 2.47, 9 Ru at 2.52 to 2.74", "Ru60": "Cl69 2.40, 9 Ru at 2.65 to 2.77, W65 2.86", "W65": "Cl70 2.34, Cl69 2.38, Cl68 2.38, Cl67 2.56, Cl66 2.56, Ru56 2.47, Ru55 2.86, Ru60 2.86", "Cl69": "W65 2.38, Ru60 2.40"}, "bader_charges_e": {"Ru56": -0.07, "Ru60": 0.05, "W65": 1.66, "Cl69": -0.5, "sum over the atoms from the gas": -0.9}, "moments_muB": {"cell": 0.54, "Ru56": -0.09, "Ru60": -0.04, "W65": 0.82, "Cl69": 0.05}, "work_function_eV": 5.55, "dipole_e_Å": -0.24}}, "vibrations": {"method": "r²SCAN+rVV10, harmonic, with imaginary wavenumbers written as negative", "moving_atoms": "Cl5W", "zero_point_energy_less_the_reactants_eV": 0.02, "wavenumbers_per_cm": [338, 297, 294, 239, 232, 227, 225, 197, 194, 142, 132, 124, 120, 110, 95, 71, 45, 33]}, "positions_Å": "Ru51 -1.40 5.44 12.32; Ru52 -2.69 7.75 12.33; Ru53 -1.32 10.13 12.33; Ru55 1.36 5.42 12.42; Ru56 0.00 7.79 12.21; Ru57 1.33 10.17 12.32; Ru60 2.73 7.79 12.42; W65 0.81 7.31 14.49; Cl66 0.13 9.78 14.45; Cl67 -1.66 6.68 14.45; Cl68 1.38 5.02 14.78; Cl69 3.09 7.97 14.78; Cl70 0.39 7.55 16.78"}, "reactions": [{"sort": "scission of its W–Cl bond", "equation": "WCl₅ → WCl₃* + Cl* + Cl*, in which further bonds part too", "reacting_bonds": {"where_the_path's_search_began": "with the molecule's W brought to a Ru atom bonded to nine Ru, and its Cl to a Ru atom bonded to nine Ru", "bonds_to_break": ["W65–Cl67"], "pairs_that_the_search_drew_together": ["W65–Ru55", "Cl67–Ru51"]}, "outcome": "One saddle was found on the path.", "doubts": ["Some of these results are doubtful; see the notes after them."], "values": [{"quantity": "barrier, from the bound molecule to the highest saddle", "eV": {"r²SCAN+rVV10": 0.18, "optB88-vdW": 0.17, "rev-vdW-DF2": 0.17, "RPBE": 0.15}, "agreement": "The slab's 3 methods with dispersion span 0.01 eV, or 6% of r²SCAN+rVV10's value."}, {"quantity": "energy of the highest saddle, from the reactants apart", "eV": {"r²SCAN+rVV10": -5.16, "optB88-vdW": -4.41, "rev-vdW-DF2": -4.56, "RPBE": -2.31}, "agreement": "The slab's 3 methods with dispersion agree on the sign, and span 0.75 eV, or 15% of r²SCAN+rVV10's value. RPBE, without dispersion, has the same sign as r²SCAN+rVV10."}, {"quantity": "reaction energy with all the products on the surface, from the reactants apart", "eV": {"r²SCAN+rVV10": -6.03, "optB88-vdW": -5.24, "rev-vdW-DF2": -5.42, "RPBE": -3.06}, "agreement": "The slab's 3 methods with dispersion agree on the sign, and span 0.79 eV, or 13% of r²SCAN+rVV10's value. RPBE, without dispersion, has the same sign as r²SCAN+rVV10."}], "notes": ["In the potential, 1 of the 39 paths that were found reached the product with no saddle."], "states": [{"state": "the path's start", "is": "a minimum", "energy_eV": -5.34, "lengths_Å": {"W65–Cl67": 2.56, "W65–Ru55": 2.47, "Cl67–Ru51": 2.47}, "bonded_neighbours_Å": {"Ru51": "Cl67 2.47, 9 Ru at 2.57 to 2.77", "Ru55": "W65 2.47, 9 Ru at 2.52 to 2.74", "W65": "Cl70 2.34, Cl66 2.38, Cl69 2.38, Cl67 2.56, Cl68 2.56, Ru55 2.47, Ru56 2.85, Ru60 2.87", "Cl67": "Ru51 2.47, Ru50 2.59, W65 2.56"}, "bader_charges_e": {"Ru51": 0.09, "Ru55": -0.07, "W65": 1.66, "Cl67": -0.51, "sum over the atoms from the gas": -0.9}, "moments_muB": {"cell": 0.61, "Ru51": 0.03, "Ru55": -0.09, "W65": 0.82, "Cl67": 0.02}, "work_function_eV": 5.55, "dipole_e_Å": -0.23, "other_bonds_since_the_reactants": "Ru50–Cl67, Ru54–Cl68, Ru56–W65, Ru56–Cl66, Ru59–Cl68, Ru60–W65 and Ru60–Cl69 formed"}, {"state": "the saddle", "is": "a saddle", "energy_eV": -5.16, "lengths_Å": {"W65–Cl67": 3.11, "W65–Ru55": 2.44, "Cl67–Ru51": 2.44}, "imaginary_wavenumber_per_cm": 120, "bonded_neighbours_Å": {"Ru51": "Cl67 2.44, 9 Ru at 2.58 to 2.76", "Ru55": "W65 2.44, 9 Ru at 2.52 to 2.75", "W65": "Cl70 2.32, Cl69 2.34, Cl66 2.38, Cl68 2.58, Ru55 2.44, Ru56 2.77, Ru60 2.89", "Cl67": "Ru51 2.44, Ru50 2.47"}, "bader_charges_e": {"Ru51": 0.1, "Ru55": -0.09, "W65": 1.61, "Cl67": -0.5, "sum over the atoms from the gas": -0.94}, "moments_muB": {"cell": 0.48, "Ru51": 0.02, "Ru55": -0.11, "W65": 0.79, "Cl67": 0.0}, "work_function_eV": 5.39, "dipole_e_Å": -0.14, "other_bonds_since_the_reactants": "Ru50–Cl67, Ru54–Cl68, Ru56–W65, Ru56–Cl66, Ru59–Cl68, Ru60–W65 and Ru60–Cl69 formed"}, {"state": "the path's end", "is": "a minimum", "energy_eV": -6.03, "lengths_Å": {"W65–Cl67": 4.19, "W65–Ru55": 2.25, "Cl67–Ru51": 2.49}, "bonded_neighbours_Å": {"Ru51": "Cl67 2.49, 9 Ru at 2.58 to 2.74", "Ru55": "W65 2.25, 9 Ru at 2.59 to 2.91", "W65": "Ru55 2.25, Ru60 2.56, Ru59 2.92, Ru56 3.22, Cl70 2.33, Cl68 2.39, Cl66 2.41", "Cl67": "Ru62 2.44, Ru51 2.49, Ru50 2.49"}, "bader_charges_e": {"Ru51": 0.1, "Ru55": -0.16, "W65": 1.46, "Cl67": -0.46, "sum over the atoms from the gas": -1.04}, "work_function_eV": 5.31, "dipole_e_Å": -0.1, "other_bonds_since_the_reactants": "Ru50–Cl67, Ru56–W65, Ru56–Cl66, Ru57–Cl69, Ru59–W65, Ru59–Cl68, Ru60–W65, Ru60–Cl69 and 2 more formed, and W65–Cl69 parted"}], "vibrations_at_its_top": {"method": "r²SCAN+rVV10, harmonic, with imaginary wavenumbers written as negative", "moving_atoms": "Cl5W", "zero_point_energy_less_the_reactants_eV": 0.01, "wavenumbers_per_cm": [349, 313, 294, 252, 228, 221, 214, 188, 138, 136, 130, 115, 111, 96, 66, 42, 31, -114]}, "positions_Å": {"the saddle": "Ru50 -0.03 3.13 12.31; Ru51 -1.38 5.42 12.32; Ru54 2.72 3.15 12.32; Ru55 1.33 5.45 12.24; Ru56 -0.02 7.83 12.44; Ru59 4.07 5.42 12.32; Ru60 2.71 7.82 12.41; W65 1.24 6.43 14.47; Cl66 -0.46 8.07 14.78; Cl67 -0.90 4.18 14.37; Cl68 3.06 4.61 14.44; Cl69 2.97 7.98 14.81; Cl70 0.96 5.74 16.67", "the path's end": "Ru50 -0.01 3.12 12.32; Ru51 -1.35 5.43 12.30; Ru55 1.30 5.35 12.37; Ru56 -0.03 7.79 12.35; Ru57 1.35 10.16 12.31; Ru59 4.09 5.44 12.38; Ru60 2.72 7.89 12.45; Ru61 4.06 10.11 12.27; Ru62 -2.70 3.14 12.29; W65 2.03 6.25 14.29; Cl66 0.11 7.63 14.77; Cl67 -1.41 3.86 14.24; Cl68 4.26 5.53 14.80; Cl69 2.80 9.53 14.27; Cl70 1.40 5.10 16.22"}, "notes_on_the_results": {"doubts": ["By the path's end, Ru56–W65, Ru57–Cl69, Ru59–W65, Ru60–W65, Ru60–Cl69 and Ru61–Cl69 formed, and W65–Cl69 parted too. The energies include that."]}}], "rates": {"about": "Rates are by transition-state theory, from each named method's energies on r²SCAN+rVV10's structures, with a value for each temperature. The spread is the range of the methods' logarithms. rev-vdW-DF2 and optB88-vdW are close kin, so their agreement shows little. Gases are ideal, with their translation, rigid rotation, symmetry number and spin. Calculated vibrations are r²SCAN+rVV10's harmonic ones, of the whole molecule and of the surface's light atoms that it engages. A small imaginary one counts as real, and any under 50 cm⁻¹ is raised to that. Every site is taken to cover 0.2 nm², to match the calculated one, to ignore its neighbours and to trap each molecule that strikes it while it's empty. Desorption follows from that by detailed balance. “At once” marks a constant over kT/h, about 10¹³ s⁻¹, where this theory fails and no spread is given. A reaction's rate is how fast an unreacted site is converted for good, if that were its only reaction. A product can fall back until its by-product leaves, or until a further step uses it up, which is assumed to take a second. Only the time that a site spends unreacted is counted, so a rate can exceed that step's. The rate includes the wait for a molecule, so it can't exceed the collisions, and methods that all reach that limit may still differ on the barrier. Tunnelling, other conformers and a weakly bound molecule's free gliding are left out, so the spread isn't the whole error. These are single steps on an ideal face, and not rates of growth.", "celsius": [150, 250, 350, 450], "gas_pressure_Pa": 10, "log10_collisions_with_a_site_per_second": [4.1, 4.1, 4.0, 4.0], "the_whole_molecule": {"vibrations": "calculated", "entropy_of_adsorption_J_per_mol_K_at_250_C_and_1_bar": -205, "desorption": {"log10_prefactor_per_second_at_250_C": 18.6, "arrhenius_activation_energy_eV_at_250_C": {"r²SCAN+rVV10": 5.24, "rev-vdW-DF2": 4.63, "optB88-vdW": 4.48}, "log10_rate_constant_per_second": {"r²SCAN+rVV10": [-43.8, -31.9, -23.8, -18.0], "rev-vdW-DF2": [-36.5, -26.0, -18.8, -13.7], "optB88-vdW": [-34.8, -24.5, -17.6, -12.7], "spread": [9.0, 7.4, 6.2, 5.3]}}, "log10_share_of_sites_taken_if_it_did_not_react": {"r²SCAN+rVV10": [0.0, 0.0, 0.0, 0.0], "rev-vdW-DF2": [0.0, 0.0, 0.0, 0.0], "optB88-vdW": [0.0, 0.0, 0.0, 0.0], "spread": [0.0, 0.0, 0.0, 0.0]}}, "reactions": [{"equation": "WCl₅ → WCl₃* + Cl* + Cl*, in which further bonds part too", "vibrations": "calculated", "over_its_transition_state_from_the_bound_molecule": {"log10_prefactor_per_second_at_250_C": 12.8, "arrhenius_activation_energy_eV_at_250_C": {"r²SCAN+rVV10": 0.18, "rev-vdW-DF2": 0.17, "optB88-vdW": 0.17}, "log10_rate_constant_per_second": {"r²SCAN+rVV10": [10.6, 11.0, 11.3, 11.5], "rev-vdW-DF2": [10.7, 11.1, 11.4, 11.6], "optB88-vdW": [10.8, 11.1, 11.4, 11.6], "spread": [0.2, 0.1, 0.1, 0.1]}}, "log10_reverse_rate_constant_per_second": {"r²SCAN+rVV10": [2.2, 4.2, 5.5, 6.5], "rev-vdW-DF2": [2.4, 4.3, 5.6, 6.6], "optB88-vdW": [2.8, 4.6, 5.9, 6.8], "spread": [0.6, 0.4, 0.4, 0.3]}, "log10_chance_that_a_colliding_molecule_reacts_before_it_leaves": {"r²SCAN+rVV10": [0.0, 0.0, 0.0, 0.0], "rev-vdW-DF2": [0.0, 0.0, 0.0, 0.0], "optB88-vdW": [0.0, 0.0, 0.0, 0.0], "spread": [0.0, 0.0, 0.0, 0.0]}, "log10_rate_per_site_per_second": {"r²SCAN+rVV10": [4.1, 4.1, 4.0, 4.0], "rev-vdW-DF2": [4.1, 4.1, 4.0, 4.0], "optB88-vdW": [4.1, 4.1, 4.0, 3.9], "spread": [0.0, 0.0, 0.0, 0.1]}}]}, "run_times": ["placing of the adsorbate's starts, by geometry alone: 2 s on 4 vCPUs (Intel Xeon).", "relaxations with a learned potential, and not DFT, 2 runs (70 atoms): 1 to 23 s each on one shared H100.", "anneals by molecular dynamics, and relaxations with a learned potential, and not DFT, 2 runs (70 atoms): 41 to 45 s each on one shared H100.", "search for poses with the learned potential PET-MAD-S 1.6.0 and D3 (70 atoms): 603 s on 16 vCPUs (AMD EPYC).", "r²SCAN+rVV10 relaxation, with the learned potential PET-MAD choosing the steps, 2 runs (64 to 70 atoms): 82 to 1,572 s each on 16 vCPUs (AMD EPYC, Intel Xeon).", "r²SCAN+rVV10 single point, with a search for lower electronic states, 2 runs (64 to 70 atoms): 472 to 1,016 s each on 16 vCPUs (AMD EPYC, Intel Xeon).", "r²SCAN+rVV10 relaxation of a molecule in the DFT code, with the learned potential PET-MAD choosing the steps (6 atoms): 146 s on 8 vCPUs (AMD EPYC).", "r²SCAN+rVV10 single point of a molecule in the DFT code, with a search for lower electronic states (6 atoms): 61 s on 8 vCPUs (AMD EPYC).", "r²SCAN+rVV10 relaxation, with the learned potential PET-MAD choosing the steps, 6 runs (70 atoms): 315 to 530 s each on 32 vCPUs (AMD EPYC).", "r²SCAN+rVV10 single point, with a search for lower electronic states, 4 runs (70 atoms): 298 to 622 s each on 32 vCPUs (AMD EPYC, Intel Xeon).", "search for the step's paths with the learned potential PET-MAD and D3(BJ) (70 atoms): 850 s on 32 vCPUs (AMD EPYC).", "r²SCAN+rVV10 search for saddles and their ends in the DFT code, with the learned potential PET-MAD choosing the steps (70 atoms): 14,963 s on 32 vCPUs (Intel Xeon).", "rev-vdW-DF2 single point of a molecule in the DFT code, with a search for lower electronic states (6 atoms): 58 s on 8 vCPUs (AMD EPYC).", "optB88-vdW single point of a molecule in the DFT code, with a search for lower electronic states (6 atoms): 58 s on 8 vCPUs (AMD EPYC).", "RPBE single point of a molecule in the DFT code, with a search for lower electronic states (6 atoms): 73 s on 8 vCPUs (Intel Xeon).", "rev-vdW-DF2 single point, with a search for lower electronic states (64 atoms): 245 s on 16 vCPUs (AMD EPYC).", "optB88-vdW single point, with a search for lower electronic states (64 atoms): 218 s on 16 vCPUs (AMD EPYC).", "RPBE single point, with a search for lower electronic states (64 atoms): 271 s on 16 vCPUs (AMD EPYC).", "rev-vdW-DF2 single points on 3 structures in the DFT code, with a search for lower electronic states (70 atoms): 680 s on 32 vCPUs (AMD EPYC).", "optB88-vdW single points on 3 structures in the DFT code, with a search for lower electronic states (70 atoms): 417 s on 32 vCPUs (AMD EPYC).", "RPBE single points on 3 structures in the DFT code, with a search for lower electronic states (70 atoms): 625 s on 32 vCPUs (Intel Xeon).", "r²SCAN+rVV10 force constants by finite differences in the DFT code, 4 runs (70 atoms): 859 to 3,610 s each on 32 vCPUs (AMD EPYC, Intel Xeon).", "r²SCAN+rVV10 force constants by finite differences in the DFT code (6 atoms): 308 s on 8 vCPUs (AMD EPYC).", "rev-vdW-DF2 single point, with a search for lower electronic states (70 atoms): 362 s on 32 vCPUs (Intel Xeon).", "optB88-vdW single point, with a search for lower electronic states (70 atoms): 135 s on 32 vCPUs (AMD EPYC).", "RPBE single point, with a search for lower electronic states (70 atoms): 301 s on 32 vCPUs (Intel Xeon).", "r²SCAN+rVV10 force constants by finite differences in the DFT code, 2 runs (70 atoms): 808 to 1,552 s each on 16 vCPUs (AMD EPYC, Intel Xeon)."]}